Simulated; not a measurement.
{"property": "adsorption energy", "adsorbate": "NEt3", "adsorbate_name": "triethylamine", "adsorbate_formula": "C6H15N", "surface": "TiN(111), with a full layer of NH in the places of the next N", "series": ["Adsorption of NEt3 on TiN(111), changing how the surface is ended"], "definition": "The energy of the slab with one adsorbate, less those of the relaxed clean slab and the free adsorbate, so that a negative one means binding. It has no zero-point, thermal or spin–orbit term.", "method": "Plane-wave PAW DFT, with a dipole correction and Gaussian smearing of 0.2 eV, extrapolated to none. r²SCAN+rVV10 relaxed the slabs at a cutoff of 570 eV with a shifted 2×2 mesh, and their energies are single points with a shifted 3×3 mesh. rev-vdW-DF2 and vdW-DF2 each relaxed the lowest structure and its references again, with no search of its own (so a looser form may be lower in it) and with the slab scaled to its own lattice, at 510 eV (570 for vdW-DF2). The free adsorbate is in a box, at Γ with 0.01 eV of smearing, relaxed from a conformer that the learned potential OrbMol chose. The DFT code's cutoffs are the middle of a smooth edge, and its single points have its search for lower electronic states. The slab's runs have no spin.", "slab": "The slab was cut from the bulk crystal, with 7 atomic layers, of which 4 are Ti. The lowest 3 are held at the bulk's places. A held layer of O covers its back. Its cell has 48 Ti, 48 N, 12 H and 12 O, and one adsorbate on one side, which is 1.08 per nm².", "search": "The learned potential PET-MAD with D3 and another learned potential proposed poses from 240 starts and 48 further moves. DFT took a few steps in 10 trials, and went on to relax 4. The search was for the whole molecule, and didn't look for its reactions, whose products may lie much lower. Starts were put in contact, so a barrier may lie between the gas and a structure here.", "known_errors": "This sort of face wasn't checked against measurements. On others r²SCAN+rVV10 mostly bound small adsorbates too strongly, with mean errors of 23% for atoms, radicals and CO on bare metals, 31% for other molecules there and 41% on bare conducting compounds. Against the RPA on its own structures, on Cu, Ru, Mo and TiN, r²SCAN+rVV10 bound molecules more strongly by 0.42 eV on average (44%, in 38 cases), and atoms and radicals by 0.45 eV (12%, in 17). rev-vdW-DF2 did so by 21% and 13%. In 70 random cases, two searches that were at least as thorough as this one differed by over 0.05 eV in five (by up to 1.2 eV, or about 50%), and in a sixth only one of them found a minimum with the molecule whole. So a lower structure is missed in a few per cent or more. In 25 cases, 1.3 to 2 times the area moved the energy by 0.02 eV on average (1%), and 0.19 at most. On ten metallic faces two more held layers moved CO's and O's energies by 0.06 eV on average (2%), and by 0.13 at most.", "notes": ["The full, ordered layer is an idealised ending."], "adsorption_energy_eV": {"r²SCAN+rVV10": -0.59, "rev-vdW-DF2": -0.51, "vdW-DF2": -0.51}, "agreement": "The 3 functionals agree on the sign. They span 0.08 eV, or 14% of r²SCAN+rVV10's value.", "log10_of_the_desorption_rate_per_s": {"about": "Only an estimate, which takes the binding energy for the barrier. Its prefactor of 1e16 per second is assumed, and could be off by two or three powers of ten. Each 0.1 eV of error in the energy is about another, and r²SCAN+rVV10 mostly binds too strongly, so the true rate is probably higher, and may lie outside the range. A reaction may come first.", "150 °C": {"r²SCAN+rVV10": 9, "range_over_the_functionals": [9, 10]}, "300 °C": {"r²SCAN+rVV10": 11, "range_over_the_functionals": [11, 12]}}, "in_r²SCAN+rVV10": {"geometry": {"about": "A bond here is a distance within 0.4 Å of the sum of two covalent radii, or 0.3 Å with H.", "binding": "No atom of it is within bonding distance of the surface. It accepts 1 hydrogen bond.", "hydrogen_bonds_ang": [{"surface N–H···N": 2.16}], "height_of_its_lowest_C_over_the_outermost_N_ang": 3.15, "its_most_changed_bonds_free_and_adsorbed_ang": {"C–H": [[1.106, 1.093], [1.091, 1.096], [1.091, 1.095], [1.107, 1.105]]}, "largest_move_in_the_slab_but_for_H_ang": {"Ti": 0.02}, "shortest_distance_to_its_periodic_images_ang": 4.46}, "parts_of_the_energy_eV": {"straining_the_slab": 0.02, "straining_the_adsorbate": 0.03, "between_its_periodic_images_without_the_slab": -0.01, "joining_the_two_in_those_shapes": -0.63}, "rVV10's_term_within_the_whole_eV": -0.45, "bader_charges_e": {"net_on_the_adsorbate's_atoms": 0.01, "at_its_closest_bonds_before_and_after": {"surface H (which had bonds to 1 N)": [0.35, 0.41], "adsorbate N (which had bonds to 3 C)": [-1.02, -1.04]}}, "dipole_of_the_free_adsorbate_debye": 0.47, "work_function_clean_and_covered_eV": [2.49, 2.26], "other_relaxed_structures": [{"binding": "No atom of it is within bonding distance of the surface, and it has no ordinary hydrogen bond.", "energy_from_the_same_zero_eV": -0.58}], "structure": {"about": "In Å, from the slab's nearest atom, with z along the outward normal.", "cell_ang": [[10.347, 0.0, 0.0], [-5.174, 8.961, 0.0], [0.0, 0.0, 31.0]], "adsorbate": ["C -1.76 4.33 3.49", "C -1.20 3.88 2.14", "N 0.06 3.14 2.16", "C 1.17 4.00 2.58", "C 2.54 3.36 2.38", "C 0.01 1.89 2.92", "C -1.14 0.99 2.50", "H -1.96 3.49 4.15", "H -2.70 4.86 3.33", "H -1.08 5.01 4.00", "H -1.94 3.26 1.63", "H -1.04 4.75 1.49", "H 1.08 4.31 3.64", "H 1.11 4.91 1.98", "H 2.73 2.55 3.09", "H 3.32 4.11 2.53", "H 2.64 2.97 1.36", "H -0.04 2.07 4.01", "H 0.95 1.36 2.73", "H -1.01 0.00 2.93", "H -1.17 0.90 1.41", "H -2.11 1.37 2.83"], "nearest_atoms_of_the_slab": ["H 0.00 0.00 0.00", "H 2.49 1.46 0.00", "H 2.53 4.57 0.00", "H 0.02 2.99 0.01", "H -2.71 1.53 0.01", "H -2.70 4.54 0.00", "H -0.05 6.06 0.01", "N 2.52 1.54 -1.01", "N -0.06 0.05 -1.01", "H 5.10 3.03 0.01", "N 2.52 4.53 -1.01", "N -2.65 1.54 -1.00", "N -0.06 6.03 -1.01", "N -2.66 4.53 -1.01", "H -2.65 -1.45 0.01", "N -0.06 3.04 -1.01", "N 5.11 3.04 -1.01", "Ti 3.38 3.04 -2.07", "H -2.65 7.51 0.01", "Ti -1.78 0.06 -2.07", "H 5.10 6.02 0.00", "N -2.65 -1.44 -1.00", "Ti -1.78 3.04 -2.06", "Ti -1.78 6.03 -2.08"]}}, "as_the_other_functionals_relaxed_it": {"rev-vdW-DF2": {"lattice_longer_by_percent": 0.1, "distance_from_its_H_to_H_ang": 2.04}, "vdW-DF2": {"lattice_longer_by_percent": 2.5, "distance_from_its_H_to_H_ang": 2.11}}, "orbital_levels_from_the_vacuum_eV": {"about": "An empty level within 1.2 eV of the vacuum is left out.", "r²SCAN+rVV10": {"free_adsorbate": {"highest_filled": -5.05}}}, "runs_below": "They are those on the slab with its adsorbate, and any that ran out of memory. The references' had like inputs, and are left out with their warnings. The first steps were stopped after six on purpose, which the DFT code can call a failure.", "run_times": ["relaxations with a learned potential, and not DFT (142 atoms): 47 s on one shared H100.", "search for poses with the learned potential PET-MAD-S 1.6.0 and D3 (142 atoms): 1,526 s on 16 vCPUs (AMD EPYC).", "r²SCAN+rVV10 first steps from several poses in the DFT code, 3 runs (142 atoms): 437 to 1,251 s each on 8 vCPUs (AMD EPYC, Intel Xeon).", "r²SCAN+rVV10 relaxation, 3 runs (142 atoms): 99 to 204 s each on 8 vCPUs (AMD EPYC, Intel Xeon).", "run in the DFT code that needed more memory, 2 runs: 398 to 1,538 s each on 8 vCPUs (AMD EPYC, Intel Xeon).", "r²SCAN+rVV10 single point (142 atoms): 293 s on 16 vCPUs (AMD EPYC).", "r²SCAN+rVV10 single point, 3 runs (142 atoms): 431 to 1,930 s each on 8 vCPUs (AMD EPYC, Intel Xeon).", "rev-vdW-DF2 relaxation (142 atoms): 289 s on 8 vCPUs (AMD EPYC).", "rev-vdW-DF2 single point (142 atoms): 148 s on 8 vCPUs (Intel Xeon).", "vdW-DF2 relaxation (142 atoms): 466 s on 8 vCPUs (AMD EPYC).", "vdW-DF2 single point (142 atoms): 297 s on 16 vCPUs (Intel Xeon)."]}